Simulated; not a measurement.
{"formula": "Sr2Si5N8", "space_group": "Pmn2_1", "property": "an insulator's quasiparticle gap, as photoemission measures it", "method": {"name": "a repeat of G₀W₀, starting from the crystal as relaxed in r²SCAN", "program": "VASP 6.6.1", "settings": {"start": "r²SCAN"}, "as_run": ["G₀W₀ was repeated only on a coarser k-mesh and with the smaller bases, with no estimate of the repeat's own error. The corrections for finer meshes and for the largest basis are our DFT code's in both results, and are unchecked."], "by_quantity": ["band gap, least direct gap: G₀W₀ from r²SCAN"], "the_first_calculation_in_general": "One step of many-body perturbation theory corrects a starting functional's band edges for screened exchange and correlation. Excitons, phonons and spin–orbit coupling, which usually lower absorption edges, are left out. Started from r²SCAN it averaged 0.1 eV above 24 simple solids' measured gaps, and started from HSE06 0.3, scattering by 0.2. From r²SCAN, shallow filled d levels left gaps too narrow, by 1.4 eV in CuCl and 0.5 in ZnO, probably partly because our basis is incomplete. Our DFT code calculates the quasiparticle levels. Our own scripts extrapolate them in plane waves and k-points, interpolate the corrections onto the crystal's denser bands, and for heavy atoms may estimate spin–orbit coupling from its effect in r²SCAN.", "caveats": ["Those differ slightly, which adds to the error of any difference between the runs, and can by itself fail a check."]}, "caution": "Some of these results are doubtful; see the notes after them.", "values": {"band_gap_by_G₀W₀_from_r²SCAN_in_eV": 5.09, "least_direct_gap_by_G₀W₀_from_r²SCAN_in_eV": 5.13, "excess_of_the_least_direct_gap_over_the_band_gap_by_G₀W₀_from_r²SCAN_in_eV": 0.03}, "structure": {"cell": {"a": 5.707, "b": 6.834, "c": 9.331}, "sites": [["Sr", "2a", 0, 0.117, 0], ["Sr", "2a", 0, 0.1285, 0.3682], ["Si", "2a", 0, 0.5801, 0.9071], ["Si", "2a", 0, 0.5982, 0.4663], ["Si", "2a", 0, 0.9453, 0.6907], ["Si", "4b", 0.2482, 0.6672, 0.1854], ["N", "2a", 0, 0.414, 0.5951], ["N", "2a", 0, 0.5746, 0.0965], ["N", "2a", 0, 0.8093, 0.8462], ["N", "2a", 0, 0.8255, 0.5299], ["N", "4b", 0.2473, 0.0872, 0.6964], ["N", "4b", 0.2494, 0.5559, 0.3573]], "relaxed_in": "r²SCAN", "starting_structure": "a calculated one from the Materials Project"}, "notes_on_the_results": {"notes": ["VASP repeated G₀W₀ from r²SCAN on the ground state's structure, with its own PAW files, on 2 k-points. A band edge lies off that mesh, so the two codes are taken to differ there as they do on it. VASP also repeated the runs that extrapolate the basis, up to a cutoff of 165 eV in the screening, on a coarse mesh. The corrections for finer meshes and higher cutoffs are our DFT code's.", "Band gap by G₀W₀: 5.09 eV with VASP's runs in place of those of our DFT code, against 5.07 from our DFT code alone. The least direct gap is 5.13 eV, against 5.10.", "G₀W₀ was repeated only on a coarser k-mesh and with the smaller bases, with no estimate of the repeat's own error. The corrections for finer meshes and for the largest basis are our DFT code's in both results, and are unchecked."]}, "run_times": {"this_calculation": ["VASP, G₀W₀@r²SCAN quasiparticle energies with their ground state, 2 runs (30 atoms, 2 k-points): 8.5 min (976 bands, 105 eV screening cutoff) and 9.5 min (912 bands, 100 eV screening cutoff) on 16 vCPUs.", "VASP, G₀W₀@r²SCAN quasiparticle energies with their ground state (30 atoms, 2 k-points, 1,860 bands, 165 eV screening cutoff): 10 min on 60 vCPUs (Intel Xeon).", "Together these used 15 vCPU-hours."]}}